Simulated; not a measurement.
{"formula": "Ca5Pd2Sb", "space_group": "I4/mcm", "property": "electric field gradients and quadrupole couplings", "method": {"name": "r²SCAN", "program": "our DFT code", "known_error": "In our tests on 74 crystals, 83 quadrupole couplings of various elements lay typically 10% from the measured ones, and within 25% four times in five, though small ones can be far off."}, "notes": ["The gradients are for atoms at rest. Vzz is the tensor's principal value of largest size. A coupling is the size of eQVzz/h, for the isotope's tabulated quadrupole moment Q (Stone, IAEA, INDC(NDS)-0833, 2021). A site's number counts its element's sites in the structure's order.", "Spin–orbit coupling is left out, which can move the gradients at and beside Sb. In our tests it moved some heavy elements' by next to nothing, and Bi's in Bi₂Se₃ by over half.", "The gradient at Pd is what is left of large parts that cancel. In our repeats of gradients over 0.3 × 10²¹ V/m² that passed our other checks, our DFT code's and VASP's sizes differed by over a quarter at 3 of 36 sites of Pd and 12 of 55 of Pt."], "caution": "Some of these results are doubtful; see the notes after them.", "values": {"sites": {"Ca1": {"Vzz_1e21_V_per_m2": 3.1, "asymmetry": 0.0, "isotope": "43Ca", "quadrupole_coupling_size_MHz": 3.06, "highest_NQR_line_MHz": 0.656}, "Ca2": {"Vzz_1e21_V_per_m2": 0.97, "asymmetry": 0.93, "isotope": "43Ca", "quadrupole_coupling_size_MHz": 0.954, "highest_NQR_line_MHz": 0.185}, "Pd": {"Vzz_1e21_V_per_m2": -5.85, "asymmetry": 0.69, "isotope": "105Pd", "quadrupole_coupling_size_MHz": 93.3, "highest_NQR_line_MHz": 26.0}, "Sb": {"Vzz_1e21_V_per_m2": 2.76, "asymmetry": 0.0, "Vzz_axis": "along c (towards a neighbouring Ca)", "isotope": "121Sb", "quadrupole_coupling_size_MHz": 36.3, "highest_NQR_line_MHz": 10.9}}}, "structure": {"cell": {"a": 7.849, "c": 14.485}, "sites": [["Ca", "4c", 0, 0, 0], ["Ca", "16l", 0.1695, 0.6695, 0.137], ["Pd", "8h", 0.3765, 0.8765, 0], ["Sb", "4a", 0, 0, 0.25]], "relaxed_in": "r²SCAN", "starting_structure": "a calculated one, made by putting other elements into a structure from the Materials Project or the Crystallography Open Database and relaxing it with the learned potential PET-OMat"}, "ground_state": {"method": "r²SCAN", "program": "our DFT code", "energy_above_hull_meV_per_atom": 24, "magnetic_order": "none"}, "notes_on_the_results": {"notes": ["By Löwdin's projections, Sb's p orbital along the axis of Vzz holds 1.40 electrons, and the two across it 1.43 each on average. These counts move charge from anions to cations, so they compare only between sites with like neighbours, and to about 0.03 electron. In our tests an imbalance of under 0.2 electron followed the gradient poorly.", "At Ca1, Ca2 and Pd, a coarser mesh of k-points may change the gradient by up to a quarter, or by 0.04 × 10²¹ V/m² where it is small.", "Where the asymmetry is near 1, Vzz's sign and axis say little."]}, "run_times": {"this_property": ["Our DFT code, r²SCAN single point with electric field gradients (16 atoms, 432 k-points): 17 s on 16 vCPUs (AMD EPYC).", "Our DFT code, r²SCAN single point with electric field gradients (16 atoms, 200 k-points): 28 s on 4 vCPUs (AMD EPYC).", "Our DFT code, r²SCAN single point (16 atoms, 200 k-points): 41 s on 4 vCPUs (AMD EPYC).", "Together these used 9.1 vCPU-minutes."]}}